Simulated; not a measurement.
{"formula": "Rb2CuClF3", "space_group": "Aea2", "property": "band gap", "method": {"name": "HSE06, without phonons or spin–orbit coupling", "program": "dft", "known_error": "In our tests on 44 magnetic insulators of 3d metals, HSE06 missed the measured gap, mostly an edge of absorption, by 0.7 eV on average, and was usually too wide."}, "notes": ["The least direct gap is taken within one spin.", "HSE06's band edges were sought on its k-mesh, at points where the ground state's bands lie at or near their edges, and where its own levels pointed to a narrower gap. So a place that symmetry doesn't fix is usually taken from those bands, and is only rough.", "Excitations within a partly filled d shell can absorb light far below this gap.", "Coordinates of k are in the reciprocal axes of the conventional cell.", "The remaining notes are on the crystal's structure and ground state.", "r²SCAN can choose the wrong magnetic order, or give one to a crystal that really has none."], "caution": "The crystal's structure or ground state is in some doubt; see the notes after the results.", "values": {"band_gap_eV": 4.6, "gap_type": "between opposite spins", "valence_top_at": "Γ", "conduction_bottom_at": "near k = (0, 0.33, 1)", "least_direct_gap_eV": 5.08, "least_direct_gap_at": "zone-boundary point k = (0, 0, 1)", "sizes_of_the_largest_moments_within_atomic_spheres_μB": {"Cu": 0.78}}, "structure": {"cell": {"a": 6.285, "b": 6.285, "c": 14.673}, "sites": [["Rb", "4a", 0, 0, 0], ["Rb", "4a", 0, 0, 0.2517], ["Cu", "4a", 0, 0, 0.6217], ["Cl", "4a", 0, 0, 0.7809], ["F", "4a", 0, 0, 0.4925], ["F", "8b", 0.2138, 0.2138, 0.6229]], "relaxed_in": "r²SCAN", "starting_structure": "a calculated one, made by putting other elements into a structure from the Materials Project or the Crystallography Open Database and relaxing it with the learned potential PET-OMat"}, "ground_state": {"method": "r²SCAN", "program": "dft", "energy_above_hull_meV_per_atom": 36, "band_gap_eV": 2.02, "magnetic_order": "ferromagnetic", "kind_of_order_is_decided_in_this_method": false}, "notes_on_the_results": {"notes": ["The valence top is in the majority spin, and the conduction bottom in the other.", "The remaining notes are on the crystal's structure and ground state.", "The magnetic order is undecided, since the lowest states are too close to rank with confidence."]}, "run_times": {"this_property": ["HSE06 single point with band energies (14 atoms, 36 k-points, bands at 7 k-points, spin-polarised): 72 s on 16 vCPUs (Intel Xeon)."]}}